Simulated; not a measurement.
{"formula": "MnPtCuZn", "space_group": "F-43m", "property": "Bader charges", "method": {"name": "r²SCAN, with Bader's analysis of the density", "program": "our DFT code", "known_error": "In our tests on over 100 crystals, our DFT code's and VASP's mean charges of an element differed by 0.01 e in the median, and by about 0.3 e at most, in perchlorates, where our DFT code's match a calculation with all the electrons."}, "notes": ["A Bader charge is not an oxidation state: in a salt it's usually smaller, and in an alloy it also counts how the atoms share the space.", "Our own script averages the atoms' charges, and gives any maximum of the density on a bond between two like atoms of a non-metal or metalloid to those atoms.", "Electrons between the atoms, as in an electride, count as an atom's unless the density has a maximum there.", "The values leave out spin–orbit coupling.", "The remaining notes are on the crystal's structure and ground state.", "r²SCAN can give a metal moments that are too large, or that the real one lacks, and can choose the wrong order."], "caution": "The crystal's structure or ground state is in some doubt; see the notes after the results.", "values": {"mean_charges_e": {"Mn": 0.83, "Pt": -1.13, "Cu": 0.01, "Zn": 0.3}, "mean_basin_volumes_Å3": {"Mn": 11.2, "Pt": 20.1, "Cu": 11.8, "Zn": 11.5}}, "structure": {"cell": {"a": 6.023}, "sites": [["Mn", "4a", 0, 0, 0], ["Pt", "4b", 0.5, 0.5, 0.5], ["Cu", "4c", 0.25, 0.25, 0.25], ["Zn", "4d", 0.75, 0.75, 0.75]], "relaxed_in": "r²SCAN", "starting_structure": "a calculated one from the Open Quantum Materials Database"}, "ground_state": {"method": "r²SCAN", "program": "our DFT code", "energy_above_hull_meV_per_atom": 74, "magnetic_order": "antiferromagnetic"}, "notes_on_the_results": {"notes": ["The remaining notes are on the crystal's structure and ground state.", "In its magnetic order, a distortion strains the crystal by up to 0.3%, which is averaged out in the structure that is given."]}, "run_times": {"this_property": ["Our DFT code, r²SCAN single point with Bader charges (8 atoms, 864 k-points, spin-polarised): 2.0 min on 4 vCPUs (Intel Xeon)."]}}